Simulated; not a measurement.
{"formula": "Zr2IrSi2", "space_group": "Immm", "property": "Mössbauer parameters", "of": {"nucleus": "193Ir"}, "method": {"name": "r²SCAN", "program": "dft", "known_error": "These runs use's own PAW data, which differ from the ground state's."}, "notes": ["Spin–orbit coupling is left out, which can move the gradients at and beside Ir. In our tests it moved some heavy elements' by next to nothing, and Bi's in Bi₂Se₃ by over half."], "values": {"sites": {"Ir": {"isomer_shift_mm_per_s": 0.39, "quadrupole_splitting_mm_per_s": 1.55, "Vzz_1e21_V_per_m2": 10.0, "asymmetry": 0.09, "Vzz_axis": "along b"}}}, "structure": {"cell": {"a": 3.79, "b": 5.313, "c": 8.302}, "sites": [["Zr", "4i", 0, 0, 0.2932], ["Ir", "2b", 0, 0.5, 0.5], ["Si", "4g", 0, 0.2742, 0]], "relaxed_in": "r²SCAN", "starting_structure": "a calculated one from the Alexandria database"}, "ground_state": {"method": "r²SCAN", "program": "dft", "energy_above_hull_meV_per_atom": 34, "magnetic_order": "none"}, "notes_on_the_results": {"notes": ["The parameters are for atoms at rest. Velocities are for the γ ray of 73 keV. The splitting has the sign of eQVzz, for the ground level's tabulated quadrupole moment Q of +751 mb (Stone, IAEA, INDC(NDS)-0833, 2021).", "By Löwdin's projections in the DFT code, Ir's d orbitals hold 8.04 electrons, and dxy + dx²−y² − (dxz + dyz)/2 − dz² is +0.11, with z along the axis of Vzz. These counts move charge from anions to cations, so they compare only between sites with like neighbours, and to about 0.03 electron. A positive imbalance makes Vzz more positive, but uneven p orbitals, which aren't counted, often outweigh it.", "The isomer shift is against Ir metal, from the density at the nucleus by a straight line that is fitted to the measured shifts of 7 sites. So few sites make the known error itself unsure, and five of them are complex ions, which we calculated in salts of our own choice.", "The remaining notes are on the crystal's structure and ground state.", "Another structure of this formula, one from Alexandria in space group P4/mbm, lies 21 meV per atom below the crystal."]}, "run_times": {"this_property": ["r²SCAN single point with electric field gradients (5 atoms, 5,184 k-points): 44 s on 4 vCPUs (Intel Xeon).", "r²SCAN single point with electric field gradients on a coarser k-mesh as a check (5 atoms, 2,304 k-points): 22 s on 4 vCPUs (Intel Xeon).", "r²SCAN single point (5 atoms, 1,080 k-points): 19 s on 4 vCPUs (Intel Xeon).", "Together these used 5.7 vCPU-minutes."]}}